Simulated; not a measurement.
{"material": "amorphous Zr₅₇Mg₄₃ oxide", "family": "amorphous high-κ oxides", "design": {"base": "Zr", "second": "Mg", "second_percent": 43, "third": null, "third_percent": 0, "fourth": null, "fourth_percent": 0, "nitrogen": 0}, "nominal_atomic_percent": {"Mg": 16.73, "O": 61.09, "Zr": 22.18}, "method": "The learned potential PET-MAD-S 1.6 cooled 6 melts of about 99 atoms (starting temperature 3500 to 3900 K) at 80 to 740 K/ps, with its pressure corrected to DFT's, to 45% of their starting temperature, and then to 300 K in a few ps. r²SCAN+rVV10 then relaxed each glass's atoms and volume at 0 K. Springs kept the hot anions from pairing. So fast a quench leaves more disorder than a real glass has, and the composition may really crystallise or unmix. VASP then calculated the cells in r²SCAN+rVV10 at one k-point, without spin. A learned potential proposes how the ions follow a strain or a field, and directions in which it slides are pinned. That can leave one cell's modulus a fifth too high. The moduli are Voigt's averages, an upper bound. Neighbours are counted within 1.32 times the cation's usual distance to its three nearest anions, and their means are over the cations. The mean bond length averages each kind of bond's median. The formation energy is from the elements' crystals and molecules, with no correction. The electrons' responses are plain r²SCAN's. The spectrum is of independent electrons on a finer mesh, with the empty bands raised by HSE06's shift. Tauc's line is fitted where α is 30,000 to 200,000 per cm, and no gap is given where it ends well below the cells' lowest transitions. The index is at 633 nm, from ε∞ in a finite field, with that spectrum's dispersion.", "check_against_measurements": {"summary": "Against measurements on dense films and bulk glasses of oxides and oxynitrides, this method's mean error, and its root-mean-square error in a change, were: density 1% low and 5% (45 cases); Young's modulus 18% low and 21% (29 cases); index 1% high and 3% (34 cases); dielectric constant κ 3% low and 37% (76 cases); Tauc gap 13% low and 23% (31 cases, and 1 with no value). Over amorphous materials of all sorts, they were 1% high and 2% for 50 bond lengths, and 1% high and 13% for 53 coordination numbers. No formation energy or thermal conductivity was compared.", "properties": {"density": {"bar": "met", "least_change_taken_as_resolved": "12%"}, "Young's modulus": {"bar": "missed, with an error in a change of 21% (23% among films), against a bar of 11% and 64% for predicting no change", "least_change_taken_as_resolved": "26%"}, "refractive index": {"bar": "missed, with an error in a change of 4.1% among films, against a bar of 3.5% and 19% for predicting no change", "least_change_taken_as_resolved": "7%"}, "dielectric constant κ": {"bar": "missed, with an error in a change of 37% (45% among films), against a bar of 15% and 90% for predicting no change", "least_change_taken_as_resolved": "57%"}, "Tauc gap": {"bar": "missed, with an error in a change of 23%, against a bar of 9% and 39% for predicting no change", "least_change_taken_as_resolved": "26%"}, "mean bond length": {"bar": "missed, with an error in a change of 2.7% among films, against a bar of 2% and 22% for predicting no change", "least_change_taken_as_resolved": "4%"}, "mean coordination number": {"bar": "missed, with an error in a change of 13% (15% among films), against a bar of 10% and 69% for predicting no change", "least_change_taken_as_resolved": "17%"}}}, "known_limit": "In the comparison with measurements, five of nine films with much La or Zr had a calculated κ of 1.6 to 1.8 times the measured one, though two of LaLuO₃ had a third too little. So a rise in κ that comes from adding either may not be real.", "density_g_per_cm3": {"mean": 4.591, "standard_error": 0.06, "cells": 6}, "youngs_modulus_gpa": {"mean": 128.398, "standard_error": 3.737, "cells": 6}, "refractive_index": {"mean": 2.007, "standard_error": 0.008, "cells": 4}, "static_dielectric_constant": {"mean": 18.167, "standard_error": 0.504, "cells": 4}, "tauc_gap_ev": {"mean": 5.387, "standard_error": 0.021, "cells": 4}, "mean_coordination": {"mean": 5.659, "standard_error": 0.058, "cells": 6}, "mean_bond_length_angstrom": {"mean": 2.086, "standard_error": 0.003, "cells": 6}, "formation_energy_ev_per_atom": {"mean": -3.395, "standard_error": 0.01, "cells": 6}, "neighbours": {"Mg": {"O": {"number": 4.97, "median_distance_angstrom": 2.031}}, "O": {"Mg": {"number": 1.365, "median_distance_angstrom": 2.031}, "Zr": {"number": 2.242, "median_distance_angstrom": 2.12}}, "Zr": {"O": {"number": 6.182, "median_distance_angstrom": 2.12}}}, "spectrum": {"note": "Near and below the gap it includes the defect states that so fast a quench leaves.", "photon_energy_ev": [4.4, 4.9, 5.4, 5.9, 6.4, 6.9, 7.4, 7.9, 8.4], "epsilon_2": [0.0, 0.0, 0.033, 0.443, 1.602, 3.255, 4.468, 5.041, 5.23]}, "notes_on_the_results": {"remarks": ["3 of the 6 melts showed Bragg peaks at first, and ended amorphous only when cooled again, faster.", "HSE06's highest filled and lowest empty levels at Γ, which may be a defect's, lie 5.34, 5.32, 5.31, 5.45 eV apart in the cells. It puts the six levels on each side of the gap 1.14 eV further apart, on average, than r²SCAN does.", "Tauc's line is fitted to the cells' mean r²SCAN spectrum of independent electrons, raised by that much, where α is 30,000 to 200,000 cm⁻¹. α first reaches 10,000 cm⁻¹ at 5.55 eV and 100,000 cm⁻¹ at 6.10 eV.", "The cells' own indices are 1.993, 2.023, 2.018, 1.995, and those cells' mean density is 4.631 g/cm³."]}, "run_times": ["melt and quench on the learned potential PET-MAD-S 1.6 (with VASP's single points, to correct its pressure), 6 runs (98 to 100 atoms): 8,895 to 13,829 s each on 4 vCPUs (AMD EPYC).", "r²SCAN+rVV10 relaxation in VASP, 6 runs (98 to 100 atoms): 298 to 474 s each on 16 vCPUs (AMD EPYC, Intel Xeon).", "r²SCAN response to a field in VASP, 4 runs (98 to 100 atoms): 717 to 1,992 s each on 16 vCPUs (AMD EPYC, Intel Xeon).", "r²SCAN+rVV10 force constants in VASP, 4 runs (98 to 100 atoms): 349 to 660 s each on 16 vCPUs (AMD EPYC, Intel Xeon).", "r²SCAN+rVV10 elastic constants in VASP, 6 runs (98 to 100 atoms): 895 to 1,133 s each on 16 vCPUs (AMD EPYC).", "HSE06 levels in VASP, 4 runs (98 to 100 atoms): 151 to 298 s each on 16 vCPUs (AMD EPYC, Intel Xeon).", "r²SCAN optical spectrum in VASP, 4 runs (98 to 100 atoms): 673 to 808 s each on 16 vCPUs (AMD EPYC)."]}